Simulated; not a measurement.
{"formula": "AlRhIrO6", "space_group": "P-31c", "property": "magnetic ground state among collinear orders", "method": {"name": "r²SCAN", "program": "The DFT code, and the DFT code for spin–orbit coupling, in r²SCAN's locally collinear form", "known_error": "On oxides and halides that come out as metals without a U in our tests, it told rightly whether a magnet has a net moment or is an antiferromagnet in 25 of 44, and gave moments to 32 of 38 that have no magnetic order. Its competing phases and elements may have used any of our builds. Put on one zero, their energies agreed within 0.13 meV per atom in nine of ten, but about one magnetic run in fifty ended in another state."}, "notes": ["The moments are spins alone, and a site's is that within a sphere whose radius is about 0.4 of its atom's shortest bond. That holds only a third to three quarters of a 4d or 5d ion's spin.", "The values with spin–orbit coupling rest on a further run, with no atom moved and the spins started along c. All the others leave it out.", "Without a U, r²SCAN can turn an insulating oxide or halide with moments into a metal.", "The magnetic orders were compared without spin–orbit coupling, which is strong on Rh and Ir, and can change which is lowest.", "r²SCAN can give a metal moments that are too large, or that the real one lacks, and can choose the wrong order."], "caution": "Some of these results are doubtful; see the notes after them.", "structure": {"cell": {"a": 4.934, "c": 8.393}, "sites": [["Al", "2c", "1/3", "2/3", 0.25], ["Rh", "2b", 0, 0, 0], ["Ir", "2d", "2/3", "1/3", 0.25], ["O", "12i", 0.0118, 0.3482, 0.1292]], "relaxed_in": "r²SCAN", "starting_structure": "a calculated one from the Alexandria database"}, "values": {"magnetic_order": "ferromagnetic", "kind_of_order_is_decided_in_this_method": true, "net_moment_μB_per_formula_unit": 2.89, "magnetisation_T": 0.38, "site_moments_μB": {"Rh": 0.4, "Ir": 0.72, "O": 0.22}, "spin_polarisation_at_fermi_level_percent": null, "with_spin_orbit": {"sizes_of_spin_moments_μB": {"Rh": 0.4, "Ir": 0.66, "O": 0.2}, "net_spin_moment_μB_per_formula_unit": 2.71}, "without_it_on_the_same_k_points": {"sizes_of_spin_moments_μB": {"Rh": 0.41, "Ir": 0.73, "O": 0.22}, "net_spin_moment_μB_per_formula_unit": 2.93}, "list_of_orders": [{"order": "parallel spins", "energy_meV_per_magnetic_atom": 0}, {"order": "spins opposed in 2/3 of the Ir–Ir pairs at 4.93 Å and 1/3 at 5.07 Å (no moment on Rh)", "energy_meV_per_magnetic_atom": 27}, {"order": "spins opposed in half of the Ir–Rh pairs at 3.54 Å, none of the Ir–Ir pairs at 4.93 Å and all at 5.07 Å (0.2 μB on Rh)", "energy_meV_per_magnetic_atom": 39}]}, "ground_state": {"method": "r²SCAN", "program": "The DFT code, and the DFT code for spin–orbit coupling, in r²SCAN's locally collinear form", "energy_above_hull_meV_per_atom": 94}, "notes_on_the_results": {"notes": ["By their coarse meshes of k-points, the list's energies can be several meV off.", "This is the lowest state found from ten collinear starts. The list's distances and energies, per Rh or Ir atom, are from rougher runs with fewer k-points, on the structure relaxed from parallel spins. With the two compared states relaxed and with the full k-points, the best other state lies 24 meV per Rh or Ir atom higher. The list leaves out further states, from +40 up.", "The majority spin has a gap of 1.62 eV, with the Fermi level within 0.05 eV of its lower edge.", "With spin–orbit coupling, Ir's spin density can point many ways within each atom, and r²SCAN has no unique form for that. The run with it takes the locally collinear form, which follows the spin's direction at each point. The gap and Ir's spin can depend strongly on that choice, and on the code. The projected form, which is the DFT code's default and takes only the spin along one axis, tends to give narrower gaps, and the multicollinear form wider ones. None is known to be the most accurate.", "The integral of the spin density's size, whatever its direction, is 2.80 μB per formula unit with the coupling and 3.01 without it.", "No value is given for the spin polarisation at the Fermi level, since the states vary too steeply with energy there for an average to describe them."]}}